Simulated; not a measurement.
{"formula": "La3Zn4In4", "space_group": "Immm", "property": "orbital make-up of the electronic states", "method": {"name": "r²SCAN, with Löwdin's projections of the states", "program": "our DFT code", "known_error": "In our tests on 61 crystals, our DFT code and VASP agreed within 0.05 eV on a centre and 1 point on a share nine times in ten, but another choice of orbitals often changes a share by 10 to 60% of itself, and typically moves a centre by 0.1 eV, or by 0.3 for an early metal's d and 0.7 for a metal's p."}, "notes": ["Our DFT code projects the states on free atoms' orbitals, made orthogonal by Löwdin's method, and our own script averages over energy, so counts and shares are approximate.", "A shell's centre is the mean energy of the middle 80% of its filled states, over all its element's atoms, and its marks are the means around their 10% and 90% points. Its count includes its share of the bonds, so a formally empty shell has one too.", "In our tests against measurement (in arXiv:1505.05245 and arXiv:2007.11150), r²SCAN put the d states of Zn and Cd 1.6 to 3.2 eV too high.", "Energies are from the Fermi level, and states are counted down to −12 eV, or −17 for La 5d, Zn 3d, In 5s and In 5p. A shell may have gaps between its marks, so its centre is a mean and needn't be a level. Weight in a distant band can pull a mark far out, and the centre too.", "Densities of states are of both spins, and are converged to about 5%, except beside narrow peaks and in dips. Those at the Fermi level are averaged over about 0.1 eV, so beside a steep edge they take in its tail.", "The rest of the states lies in shells that aren't named, such as most elements' outer s, or in no orbital, as between the atoms. Most metals' empty p shells aren't projected on, so their neighbours' counts and shares take in part of that weight.", "The d shell of La is wide enough to take in part of the neighbours' states, so its weight in the filled states and at the Fermi level can be too high.", "The f shell of La is empty in the free atom, so its count is mixed in from other states, and its weight in the filled states and at the Fermi level depends much on the projection.", "These states are calculated without spin–orbit coupling, which would split In 5p."], "caution": "The crystal's structure or ground state is in some doubt; see the notes after the results.", "values": {"filled_shells": {"La 5d": {"electrons_per_atom": 2.4, "centre_eV": -1.77, "lower_mark_eV": -5.8, "upper_mark_eV": -0.2}, "La 4f": {"electrons_per_atom": 0.1, "centre_eV": -1.32, "lower_mark_eV": -4.3, "upper_mark_eV": -0.2}, "Zn 3d": {"electrons_per_atom": 9.9, "centre_eV": -7.37, "lower_mark_eV": -7.6, "upper_mark_eV": -7.0}, "In 5s": {"electrons_per_atom": 1.2, "centre_eV": -5.75, "lower_mark_eV": -8.2, "upper_mark_eV": -2.2}, "In 5p": {"electrons_per_atom": 2.5, "centre_eV": -2.5, "lower_mark_eV": -6.2, "upper_mark_eV": -0.5}}, "states_at_the_fermi_level_per_eV_per_atom": 0.48, "mean_states_per_eV_per_atom_in_ranges_from_the_fermi_level": {"−1.5 to 0 eV": 0.61, "−0.3 to 0 eV": 0.61, "0 to 0.3 eV": 0.45, "0 to 1.5 eV": 0.56}, "shares_at_the_fermi_level_percent": {"La 5d": 56, "In 5p": 23, "La 4f": 4, "In 5s": 3, "Zn 3d": 1, "the rest": 14}, "states_at_the_fermi_level_per_eV_per_atom_of_its_element": {"La 5d": 0.99, "La 4f": 0.072, "Zn 3d": 0.011, "In 5s": 0.037, "In 5p": 0.3}}, "structure": {"cell": {"a": 4.651, "b": 7.45, "c": 15.437}, "sites": [["La", "2a", 0, 0, 0], ["La", "4j", 0.5, 0, 0.3727], ["Zn", "4h", 0, 0.1694, 0.5], ["Zn", "4i", 0, 0, 0.2192], ["In", "8l", 0, 0.307, 0.3389]], "relaxed_in": "r²SCAN", "starting_structure": "a calculated one from the Alexandria database"}, "ground_state": {"method": "r²SCAN", "program": "our DFT code", "energy_above_hull_meV_per_atom": 100, "magnetic_order": "ferromagnetic", "kind_of_order_is_decided_in_this_method": false}, "notes_on_the_results": {"notes": ["Within 1.5 eV of the Fermi level the density of states, per eV and atom and averaged over about 0.1 eV, is highest (0.91) at the upper end of that range. Within 1.5 eV of the Fermi level it is lowest (0.41) at +0.65 eV.", "The remaining notes are on the crystal's structure and ground state.", "The magnetic order is undecided, since the lowest states are too close to rank with confidence. DFT often gives a metal weak moments that the real one lacks, so this one's may not be real."]}, "run_times": {"this_property": ["Our DFT code, r²SCAN single point with density of states (11 atoms, 8×8×8 k-mesh, 15×15×15 k-mesh for the density of states, spin-polarised): 3.1 min on 16 vCPUs (AMD EPYC)."]}}